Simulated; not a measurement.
{"formula": "Rh6In5Al", "space_group": "Cmmm", "property": "plasma frequency and Fermi velocity", "method": {"name": "r²SCAN", "program": "The DFT code and BoltzTraP2 26.3.1", "known_error": "In our tests on 28 metals, its plasma frequencies missed the measured ones by 13% in the median and were mostly too high, most of all in the magnets Fe and FeSn, at 1.7 and 2.6 times the measured."}, "notes": ["BoltzTraP2 interpolated the bands from 9255 irreducible k-points. The sums over the Fermi surface are at 300 K, without spin–orbit coupling. The plasma frequency is Drude's, unscreened. All electrons are taken to have one mean free path λ, which isn't calculated. Correlations that make electrons heavier are left out."], "structure": {"cell": {"a": 4.494, "b": 13.497, "c": 6.312}, "sites": [["Rh", "4k", 0, 0, 0.2604], ["Rh", "8n", 0, 0.339, 0.2557], ["In", "2b", 0.5, 0, 0], ["In", "4i", 0, 0.1675, 0], ["In", "4j", 0, 0.1671, 0.5], ["Al", "2c", 0.5, 0, 0.5]], "relaxed_in": "r²SCAN", "starting_structure": "a calculated one from the Alexandria database"}, "values": {"plasma_frequency_eV": 4.68, "rms_fermi_velocity_1e5_m_per_s": 4.78, "resistivity_times_mean_free_path_1e-16_ohm_m2": 14.9, "lowest_plasma_frequency_eV": 4.62, "highest_plasma_frequency_eV": 4.74, "resistivity_times_mean_free_path_along_best_axis_1e-16_ohm_m2": 13.7, "resistivity_times_mean_free_path_along_worst_axis_1e-16_ohm_m2": 16.2}, "ground_state": {"method": "r²SCAN", "program": "dft", "energy_above_hull_meV_per_atom": 35, "magnetic_order": "none"}, "notes_on_the_results": {"notes": ["The plasma frequency is 4.74 eV along a, 4.67 along b and 4.62 along c, with a root mean square of 4.68. On their own k-mesh, these sums have 0.58 states per eV and atom at the Fermi level.", "The resistivity times λ is 13.7 × 10⁻¹⁶ Ω m² along a, 14.9 along b and 16.2 along c, with a harmonic mean of 14.9."]}, "run_times": {"this_property": ["r²SCAN single point with band energies, 22 runs (12 atoms, 216 k-points): from 10 s (bands at 83 k-points) to 49 s (bands at 1,028 k-points) on 16 vCPUs, summing to 11 min.", "BoltzTraP2, band interpolation and Boltzmann transport, 4 runs (12 atoms, 7 bands): from 9 s (83 irreducible k-points) to 12 s (1,222 irreducible k-points) on 4 vCPUs, summing to 42 s.", "BoltzTraP2, band interpolation and Boltzmann transport, 2 runs (12 atoms, 7 bands): 40 s (3,381 irreducible k-points) and 4.6 min (9,255 irreducible k-points) on 32 vCPUs (AMD EPYC).", "Together these used 5.7 vCPU-hours."]}}